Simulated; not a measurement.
{"formula": "La2MgCu2", "space_group": "P4/mbm", "property": "surface energy and work function", "of": {"face": "(1 0 0)", "terminations": ["Mg, with Cu at 0.95 Å beneath it as cut", "Cu, with La at 0.43 Å beneath it as cut"]}, "method": {"name": "r²SCAN on a slab", "program": "dft", "known_error": "In our r²SCAN tests, work functions were 0.2 eV too low on average and up to 0.7 (37 faces of 16 crystals), and five elements' mean surface energies within 21% of measurement; compounds' are untested."}, "notes": ["The surface stress is rough: in our test on one face of a metal, it went from 0.8 to 1.9 N/m with the mesh and the thickness.", "The slab's two sides differ, so its energy and stress are their means, and any pair of numbers is in the order of the terminations.", "The slab is bare and stoichiometric. A learned potential (PET-OMat) chose its cut and starting positions, from which r²SCAN relaxed it, with its middle held. A reconstruction may have been missed, and no other thickness was tried."], "structure": {"cell": {"a": 7.984, "c": 3.87}, "sites": [["La", "4g", 0.1725, 0.6725, 0], ["Mg", "2b", 0, 0, 0.5], ["Cu", "4h", 0.3816, 0.8816, 0.5]], "relaxed_in": "r²SCAN", "starting_structure": "a measured one from the Crystallography Open Database", "slab": {"atoms": 20, "thickness_A": 16.0, "surface_cell": {"a": 3.87, "b": 7.98, "gamma": 90.0}}}, "values": {"mean_surface_energy_J_per_m2": 1.03, "work_function_eV": [3.38, 3.27], "mean_tensile_surface_stress_averaged_over_directions_N_per_m": 0.4, "outer_atoms_move_out_from_slab_middle_A": [{"Mg": -0.28}, {"Cu": -0.39}]}, "ground_state": {"method": "r²SCAN", "program": "dft", "energy_above_hull_meV_per_atom": 0, "magnetic_order": "none"}, "notes_on_the_results": {"notes": ["The cut breaks 12.9 La–Cu (3.05 Å), 12.9 La–Mg (3.53 Å), 6.5 Mg–Cu (3.19 Å), 3.2 Cu–Cu (2.67 Å) and 3.2 La–La (3.89 Å) bonds per nm², for the two new faces together.", "Another cut of this face gives 1.02 J/m²."]}, "run_times": {"this_property": ["The learned potential PET-OMat, first guess at the structure, which DFT may not use (10 atoms): 8 s on 4 vCPUs (Intel Xeon).", "The learned potential PET-OMat, screening and relaxations of candidate slabs, 3 runs (at most 112 atoms): from 32 s (1 face) to 2.1 min (10 faces) on 16 vCPUs, summing to 3.6 min.", "r²SCAN relaxation in a fixed cell, 5 runs (cell with vacuum): from 78 s (40 atoms, 20 k-points, 5 steps) to 1.7 min (40 atoms, 30 k-points, 5 steps) on 16 vCPUs (AMD EPYC), summing to 7.5 min.", "r²SCAN single point, 9 runs: from 22 s (10 atoms, 882 k-points) to 1.9 min (40 atoms, 56 k-points, cell with vacuum) on 16 vCPUs (AMD EPYC), summing to 8.8 min.", "Together these used 5.3 vCPU-hours.", "These runs were for 5 cuts of its faces together."]}}